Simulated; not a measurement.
{"formula": "Sc2PdIn", "space_group": "P4/mmm", "property": "Bader charges", "method": {"name": "r²SCAN, with Bader's analysis of the density", "program": "our DFT code", "known_error": "In our tests on over 100 crystals, our DFT code's and VASP's mean charges of an element differed by 0.01 e in the median, and by about 0.3 e at most, in perchlorates, where our DFT code's match a calculation with all the electrons."}, "notes": ["A Bader charge is not an oxidation state: in a salt it's usually smaller, and in an alloy it also counts how the atoms share the space.", "Our own script averages the atoms' charges, and gives any maximum of the density on a bond between two like atoms of a non-metal or metalloid to those atoms.", "Electrons between the atoms, as in an electride, count as an atom's unless the density has a maximum there."], "caution": "The crystal's structure or ground state is in some doubt; see the notes after the results.", "values": {"mean_charges_e": {"Sc": 1.51, "Pd": -1.72, "In": -1.3}, "mean_basin_volumes_Å3": {"Sc": 12.0, "Pd": 28.1, "In": 28.4}}, "structure": {"cell": {"a": 4.778, "c": 3.522}, "sites": [["Sc", "2e", 0, 0.5, 0.5], ["Pd", "1a", 0, 0, 0], ["In", "1c", 0.5, 0.5, 0]], "relaxed_in": "r²SCAN", "starting_structure": "a calculated one from the Alexandria database"}, "ground_state": {"method": "r²SCAN", "program": "our DFT code", "energy_above_hull_meV_per_atom": 87, "magnetic_order": "none"}, "notes_on_the_results": {"notes": ["The remaining notes are on the crystal's structure and ground state.", "Another structure of this formula, one from Alexandria in space group P4/mmm too but with its atoms arranged differently, lies 57 meV per atom below the crystal."]}, "run_times": {"this_property": ["Our DFT code, r²SCAN single point with Bader charges (4 atoms, 2,548 k-points): 13 s on 4 vCPUs (Intel Xeon)."]}}